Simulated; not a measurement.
{"formula": "Ti2N", "space_group": "P4_2/mnm", "property": "surface energy and work function", "of": {"face": "(1 0 0)", "termination": "Ti, with N at 1.00 Å beneath it as cut"}, "method": {"name": "r²SCAN on a slab", "program": "dft", "known_error": "In our r²SCAN tests, work functions were 0.2 eV too low on average and up to 0.7 (37 faces of 16 crystals), and five elements' mean surface energies within 21% of measurement; compounds' are untested."}, "notes": ["The surface stress is rough: in our test on one face of a metal, it went from 0.8 to 1.9 N/m with the mesh and the thickness.", "The cut breaks 53.6 Ti–Ti (2.93 Å) and 13.4 Ti–N (2.07 Å) bonds per nm², for the two new faces together.", "The slab is bare and stoichiometric. A learned potential (PET-OMat) chose its cut and starting positions, from which r²SCAN relaxed it. A reconstruction may have been missed, and no other thickness was tried."], "values": {"surface_energy_J_per_m2": 3.03, "work_function_eV": 3.44, "tensile_surface_stress_averaged_over_directions_N_per_m": 4.5, "outer_atoms_move_out_from_slab_middle_A": {"Ti": -0.25}}, "structure": {"cell": {"a": 4.936, "c": 3.022}, "sites": [["Ti", "4f", 0.2968, 0.2968, 0], ["N", "2a", 0, 0, 0]], "relaxed_in": "r²SCAN", "starting_structure": "a measured one from the Crystallography Open Database", "slab": {"atoms": 18, "thickness_A": 14.8, "surface_cell": {"a": 3.02, "b": 4.94, "gamma": 90.0}}}, "ground_state": {"method": "r²SCAN", "program": "dft", "energy_above_hull_meV_per_atom": 0, "magnetic_order": "none"}, "run_times": {"this_property": ["The learned potential PET-OMat, first guess at the structure, which DFT may not use (6 atoms): 9 s on 4 vCPUs (AMD EPYC).", "The learned potential PET-OMat, screening and relaxations of candidate slabs, 4 runs (at most 112 atoms): from 27 s (1 face) to 2.8 min (12 faces) on 16 vCPUs, summing to 4.5 min.", "r²SCAN relaxation in a fixed cell, 4 runs (cell with vacuum): from 82 s (30 atoms, 64 k-points, 4 steps) to 9.0 min (60 atoms, 32 k-points, 5 steps) on 16 vCPUs (AMD EPYC), summing to 15 min.", "r²SCAN single point, 5 runs: from 27 s (12 atoms, 1,452 k-points) to 4.5 min (60 atoms, 66 k-points, cell with vacuum) on 16 vCPUs, summing to 6.9 min.", "r²SCAN single point, 3 runs (6 atoms): from 7 s (2,662 k-points) to 19 s (2,736 k-points) on 4 vCPUs (AMD EPYC), summing to 38 s.", "Together these used 7.1 vCPU-hours.", "These runs were for 4 cuts of its faces together."]}}